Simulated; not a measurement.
{"formula": "NaBiIn2Cl6", "space_group": "P2_1/c", "property": "relaxed structure and formation energy", "method": {"name": "r²SCAN+rVV10", "program": "dft"}, "notes": ["A learned potential took the relaxation's first steps, and DFT finished it. No distortion of lower symmetry was looked for, except any that an order of spins or orbitals brings, so the crystal may be unstable against one.", "The values with spin–orbit coupling rest on a further run, with no atom moved. All the others leave it out. In our tests on four compounds of Pb, formation energies lay 0.12 eV per atom below measured enthalpies on average without the coupling, and 0.03 below with it.", "The hull is built from a list of measured and predicted phases of these elements, in the same method. Most of those were relaxed by a learned potential and then loosely by DFT, which in a few left the potential's cell as it was.", "Without spin–orbit coupling, which lowers free atoms of Tl, Pb, Bi and Po, the cohesive energy is too high.", "A label such as Cl1 counts that element's sites, in the structure's order.", "The formation energy is relative to bcc Na, rhombohedral Bi, fcc In and Cl₂ molecules.", "Our list of phases has no other structure of this formula, so none was compared.", "Without spin–orbit coupling, the gap in r²SCAN+rVV10 of a compound of Pb, Bi or Po can be far wider than the real one, as it is in PbTe and Bi₂Te₃.", "With spin–orbit coupling a gap in r²SCAN+rVV10 is usually too narrow, so it needn't be nearer the real one than the gap without."], "structure": {"cell": {"a": 7.001, "b": 7.729, "c": 12.495, "beta": 122.95}, "sites": [["Na", "2a", 0, 0, 0], ["Bi", "2d", 0.5, 0, 0.5], ["In", "4e", 0.2205, 0.0808, 0.7495], ["Cl", "4e", 0.1318, 0.1818, 0.4565], ["Cl", "4e", 0.2808, 0.6932, 0.4541], ["Cl", "4e", 0.356, 0.0227, 0.2501]], "relaxed_in": "r²SCAN+rVV10", "before_relaxation": {"source": "a calculated one from the Alexandria database", "space_group": "P2_1/c", "cell": {"a": 7.326, "b": 7.841, "c": 12.866, "beta": 124.09}, "sites": [["Na", "2a", 0, 0, 0], ["Bi", "2d", 0.5, 0, 0.5], ["In", "4e", 0.2262, 0.0747, 0.7494], ["Cl", "4e", 0.1447, 0.188, 0.451], ["Cl", "4e", 0.2644, 0.7043, 0.4477], ["Cl", "4e", 0.3599, 0.0308, 0.2537]]}}, "values": {"formation_energy_eV_per_atom": -1.32, "energy_above_hull_meV_per_atom": 91, "cohesive_energy_eV_per_atom": 3.0, "band_gap_eV": 3.09, "gap_is_direct": false, "least_direct_gap_eV": 3.17, "density_g_per_cm3": 3.95, "volume_Å3_per_atom": 28.37, "magnetic_order": "none", "formation_energy_with_spin_orbit_eV_per_atom": -1.272, "band_gap_with_spin_orbit_eV": 2.21, "least_direct_gap_with_spin_orbit_eV": 2.29, "dimensions_of_bonding": 3, "is_polar": false, "nearest_neighbours_Å": {"Bi–Cl": 2.71, "Na–Cl": 2.74, "In–Cl": 3.07}, "neighbours": {"Na": "6 Cl (2 at 2.74, 2 at 2.77 and 2 at 2.78 Å) [NaCl₆ octahedron, angles 85 to 95°]", "Bi": "6 Cl (2 at 2.71 and 4 at 2.72 Å) [BiCl₆ octahedron]", "In": "8 Cl at 3.07 to 3.55 Å [1 more Cl at 4.12 Å]", "Cl1": "1 Bi at 2.72 Å, 1 Na at 2.78 Å and 3 In (1 at 3.15, 1 at 3.45 and 1 at 3.49 Å)", "Cl2": "1 Bi at 2.71 Å, 1 Na at 2.77 Å and 3 In (1 at 3.17, 1 at 3.48 and 1 at 3.55 Å)", "Cl3": "1 Bi at 2.72 Å, 1 Na at 2.74 Å and 2 In at 3.07 and 3.21 Å"}, "lowest_mixture_of_other_formulas": [{"formula": "InCl3", "space_group": "C2/m", "share_of_atoms": 0.433, "formation_energy_eV_per_atom": -1.461, "structure_is_by_analogy": true}, {"formula": "Na3InCl6", "space_group": "P-31c", "share_of_atoms": 0.333, "formation_energy_eV_per_atom": -1.877, "structure_is_from": "the Materials Project"}, {"formula": "In7Cl9", "space_group": "Pa-3", "share_of_atoms": 0.133, "formation_energy_eV_per_atom": -1.137, "structure_is_from": "the Materials Project"}, {"formula": "Bi", "share_of_atoms": 0.1}], "energy_above_that_mixture_meV_per_atom": 91}, "notes_on_the_results": {"notes": ["Through its 6 Cl, Na shares faces with 2 In, edges with 4 In, and corners with 6 Bi and 2 In. Through its 6 Cl, Bi shares faces with 2 In, edges with 4 In, and corners with 6 Na and 2 In. Through its 8 Cl, In shares faces with 1 Na and 1 Bi, edges with 2 Na, 2 Bi and 4 In, and corners with 1 Na, 1 Bi and 6 In.", "No moments survive from a start with parallel spins.", "The band gap is indirect, from a point near k = (0, 0.41, 0) to the zone-boundary point k = (0.5, 0, 0). The least direct gap lies at the zone-boundary point k = (0.5, 0, 0). Here k is in the reciprocal axes of the conventional cell."], "on_the_method": {"known_error": "On compounds with a large volume per atom in our tests, it missed measured formation enthalpies by 0.06 eV per atom and volumes by 1.7% on average. Its competing phases and elements may have used any of our builds. Put on one zero, their energies agreed within 0.13 meV per atom in nine of ten, but about one magnetic run in fifty ended in another state."}}, "run_times": {"relaxation_and_ground_state": ["The learned potential PET-MAD, first guess at the structure, which DFT may not use (20 atoms): 9 s on 4 vCPUs (AMD EPYC).", "r²SCAN+rVV10 single point (20 atoms, 24 k-points, spin-polarised): 9 s on 16 vCPUs (Intel Xeon).", "r²SCAN+rVV10 single point (20 atoms, 12 k-points): 11 s on 4 vCPUs (Intel Xeon).", "r²SCAN+rVV10 relaxation, 2 runs (20 atoms): 12 s (72 k-points, 2 steps) and 14 s (24 k-points, 8 steps) on 16 vCPUs (Intel Xeon).", "r²SCAN+rVV10 single point with band energies, 4 runs (20 atoms, 24 k-points): from 10 s (bands at 15 k-points) to 17 s (bands at 36 k-points) on 16 vCPUs (Intel Xeon), summing to 53 s.", "r²SCAN+rVV10+SOC single point with band energies, 2 runs (20 atoms, 12 k-points): 14 s (bands at 15 k-points) and 34 s (with a search for the band edges over many further k-points) on 16 vCPUs (Intel Xeon).", "Together these used 38 vCPU-minutes."]}}